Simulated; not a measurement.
{"formula": "Ta2Te", "space_group": "P4/nmm", "property": "plasma frequency and Fermi velocity", "method": {"name": "r²SCAN+rVV10", "program": "The DFT code and BoltzTraP2 26.3.1", "known_error": "In our tests on 28 metals, its plasma frequencies missed the measured ones by 13% in the median and were mostly too high, most of all in the magnets Fe and FeSn, at 1.7 and 2.6 times the measured."}, "notes": ["BoltzTraP2 interpolated the bands from 1020 irreducible k-points. The sums over the Fermi surface are at 300 K, without spin–orbit coupling. The plasma frequency is Drude's, unscreened. All electrons are taken to have one mean free path λ, which isn't calculated. Correlations that make electrons heavier are left out."], "structure": {"origin_choice": 2, "cell": {"a": 3.447, "c": 10.876}, "sites": [["Ta", "2c", 0.25, 0.25, 0.0704], ["Ta", "2c", 0.25, 0.25, 0.7891], ["Te", "2c", 0.25, 0.25, 0.3513]], "relaxed_in": "r²SCAN+rVV10", "starting_structure": "a calculated one, made by putting other elements into a structure from the Materials Project or the Crystallography Open Database and relaxing it with the learned potential PET-OMat"}, "values": {"plasma_frequency_eV": 2.38, "rms_fermi_velocity_1e5_m_per_s": 2.32, "resistivity_times_mean_free_path_1e-16_ohm_m2": 23.7, "lowest_plasma_frequency_eV": 1.68, "highest_plasma_frequency_eV": 2.66, "resistivity_times_mean_free_path_along_best_axis_1e-16_ohm_m2": 20.1, "resistivity_times_mean_free_path_along_worst_axis_1e-16_ohm_m2": 37.5}, "ground_state": {"method": "r²SCAN+rVV10", "program": "dft", "energy_above_hull_meV_per_atom": 2, "magnetic_order": "none"}, "notes_on_the_results": {"notes": ["The plasma frequency is 2.66 eV in the ab plane and 1.68 along c, with a root mean square of 2.38.", "The resistivity times λ is 20.1 × 10⁻¹⁶ Ω m² in the ab plane and 37.5 along c, with a harmonic mean of 23.7."]}, "run_times": {"this_property": ["r²SCAN+rVV10 single point with band energies (6 atoms, 384 k-points, bands at 72 k-points): 16 s on 4 vCPUs (AMD EPYC).", "r²SCAN+rVV10 single point with band energies, 6 runs (6 atoms, 384 k-points): from 7 s (bands at 162 k-points) to 11 s (bands at 1,020 k-points) on 16 vCPUs (AMD EPYC), summing to 56 s.", "BoltzTraP2, band interpolation and Boltzmann transport, 4 runs (6 atoms): from 3 s (6 bands, 72 irreducible k-points) to 8 s (7 bands, 1,020 irreducible k-points) on 4 vCPUs (Intel Xeon), summing to 19 s.", "Together these used 17 vCPU-minutes."]}}